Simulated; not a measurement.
{"formula": "Nd3TaO7", "space_group": "Cmcm", "property": "lattice thermal conductivity", "of": {"temperature_K": 300}, "method": {"name": "harmonic phonons by finite displacements in r²SCAN", "program": "Our DFT code for the forces and phonopy 4.13 for the interpolation, with our own scripts for the force constants and sums", "known_error": "In our tests of r²SCAN, 11 of 136 crystals with a measured structure had an imaginary mode, and in 7 crystals whose lowest mode was at 20i to 73i cm⁻¹, VASP's lay within 9 cm⁻¹ of it."}, "notes": ["Wavevectors q are in the reciprocal axes of the conventional cell.", "Our tests of these vibrations against measurement had no crystal with a partly filled 4f shell in the core.", "The values leave out spin–orbit coupling.", "The remaining notes are on the crystal's structure and ground state.", "Nd is calculated as trivalent, with its 4f electrons held in the core, so their moment and levels are left out. Its PAW file is pslibrary's, regenerated with an added f projector that was set by agreement with VASP.", "The gap in r²SCAN is usually too narrow, but the 4f levels that are left out, above all Pr's and Tb's, can really lie inside a wide gap, and make the real one narrower still.", "The ground state's values with spin–orbit coupling are our DFT code's without it, plus the changes that VASP finds in r²SCAN, since our DFT code can't add it with our PAW files that hold 4f electrons in the core."], "caution": "Some of these results are doubtful; see the notes after them.", "values": {"conductivity_W_per_m_K": null}, "structure": {"cell": {"a": 10.979, "b": 7.499, "c": 7.671}, "sites": [["Nd", "4a", 0, 0, 0], ["Nd", "8g", 0.2262, 0.2969, 0.25], ["Ta", "4b", 0, 0.5, 0], ["O", "4c", 0, 0.4307, 0.25], ["O", "8g", 0.131, 0.0235, 0.25], ["O", "16h", 0.1259, 0.3133, 0.5351]], "relaxed_in": "r²SCAN", "starting_structure": "a calculated one from the Materials Project"}, "ground_state": {"method": "r²SCAN", "program": "our DFT code", "energy_above_hull_meV_per_atom": 7, "magnetic_order_without_4f_moments": "none"}, "notes_on_the_results": {"notes": ["No conductivity was calculated, since the Boltzmann equation needs every phonon to be real.", "There are imaginary modes at 6 of the 6 wavevectors that were calculated. The lowest calculated mode is 75i cm⁻¹ at the zone-boundary point q = (1, 0, 0). It has 81% of its kinetic energy on Nd and 19% on O, and moves the atoms mostly along b. Nd moves furthest. So the crystal would distort at 0 K, unless zero-point motion prevents it. Heat can make such a structure stable, which harmonic phonons can't show.", "The remaining notes are on the crystal's structure and ground state.", "The crystal lies 7 meV per atom above another structure of this formula, in space group Pnma."]}, "run_times": {"this_property": ["Our DFT code, r²SCAN single point (22 atoms, 4×4×4 k-mesh): 22 s on 4 vCPUs (AMD EPYC).", "Our DFT code, r²SCAN single point, 90 runs: from 14 s (22 atoms, 4×4×4 k-mesh) to 60 s (44 atoms, 32 k-points) on 16 vCPUs, summing to 46 min.", "Our DFT code, r²SCAN DFPT permittivity and Born charges with their ground state (22 atoms, 36 k-points, 144-point k-mesh for the field's response in a reduced basis): 2.6 min on 16 vCPUs (AMD EPYC).", "phonopy, phonon spectrum and thermal properties from given force constants (22 atoms): 4 s on 4 vCPUs (AMD EPYC).", "phonopy, phonon density of states from given force constants (22 atoms): 3 s on 4 vCPUs (AMD EPYC).", "Together these used 13 vCPU-hours."]}}